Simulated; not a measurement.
{"formula": "Ni8Si2Sb", "space_group": "C2/m", "property": "orbital make-up of the electronic states", "method": {"name": "r²SCAN, with Löwdin's projections of the states", "program": "our DFT code", "known_error": "In our tests on 61 crystals, our DFT code and VASP agreed within 0.05 eV on a centre and 1 point on a share nine times in ten, but another choice of orbitals often changes a share by 10 to 60% of itself, and typically moves a centre by 0.1 eV, or by 0.3 for an early metal's d and 0.7 for a metal's p."}, "notes": ["Our DFT code projects the states on free atoms' orbitals, made orthogonal by Löwdin's method, and our own script averages over energy, so counts and shares are approximate.", "A shell's centre is the mean energy of the middle 80% of its filled states, over all its element's atoms, and its marks are the means around their 10% and 90% points. Its count includes its share of the bonds, so a formally empty shell has one too.", "Energies are from the Fermi level, and states are counted down to −12 eV, or −17 for Si 3p, Sb 5s and Sb 5p. A shell may have gaps between its marks, so its centre is a mean and needn't be a level. Weight in a distant band can pull a mark far out, and the centre too.", "Densities of states are of both spins, and are converged to about 5%, except beside narrow peaks and in dips. Those at the Fermi level are averaged over about 0.1 eV, so beside a steep edge they take in its tail.", "The rest of the states lies in shells that aren't named, such as most elements' outer s, or in no orbital, as between the atoms. Most metals' empty p shells aren't projected on, so their neighbours' counts and shares take in part of that weight.", "These states are calculated without spin–orbit coupling, which would split Sb 5p."], "values": {"filled_shells": {"Ni 3d": {"electrons_per_atom": 8.9, "centre_eV": -1.95, "lower_mark_eV": -3.9, "upper_mark_eV": -0.6}, "Si 3p": {"electrons_per_atom": 3.2, "centre_eV": -4.58, "lower_mark_eV": -6.7, "upper_mark_eV": -1.8}, "Sb 5s": {"electrons_per_atom": 1.6, "centre_eV": -11.01, "lower_mark_eV": -12.3, "upper_mark_eV": -5.6}, "Sb 5p": {"electrons_per_atom": 3.6, "centre_eV": -5.12, "lower_mark_eV": -7.2, "upper_mark_eV": -2.0}}, "states_at_the_fermi_level_per_eV_per_atom": 0.66, "mean_states_per_eV_per_atom_in_ranges_from_the_fermi_level": {"−1.5 to 0 eV": 1.83, "−0.3 to 0 eV": 0.74, "0 to 0.3 eV": 0.51, "0 to 1.5 eV": 0.34}, "shares_at_the_fermi_level_percent": {"Ni 3d": 76, "Si 3p": 8, "Sb 5p": 4, "Sb 5s": 2, "the rest": 10}, "states_at_the_fermi_level_per_eV_per_atom_of_its_element": {"Ni 3d": 0.69, "Si 3p": 0.28, "Sb 5s": 0.13, "Sb 5p": 0.33}}, "structure": {"cell": {"a": 6.257, "b": 11.976, "c": 4.333, "beta": 128.17}, "sites": [["Ni", "4g", 0, 0.1223, 0], ["Ni", "4i", 0.4158, 0, 0.1733], ["Ni", "8j", 0.2391, 0.3154, 0.2483], ["Si", "4h", 0, 0.3384, 0.5], ["Sb", "2c", 0, 0, 0.5]], "relaxed_in": "r²SCAN", "starting_structure": "a calculated one from the Alexandria database"}, "ground_state": {"method": "r²SCAN", "program": "our DFT code", "energy_above_hull_meV_per_atom": 76, "magnetic_order": "none"}, "notes_on_the_results": {"notes": ["Within 1.5 eV of the Fermi level the density of states, per eV and atom and averaged over about 0.1 eV, is highest (2.47) at −1.10 eV. Within 1.5 eV of the Fermi level it is lowest (0.25) at +0.75 eV."]}, "run_times": {"this_property": ["Our DFT code, r²SCAN single point with density of states (11 atoms, 9×9×9 k-mesh, 16×16×16 k-mesh for the density of states): 1.9 min on 16 vCPUs (Intel Xeon)."]}}